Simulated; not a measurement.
{"reaction": "Ti(iBu)4 → Ti(iBu)3 + iBu", "what": "Loss of iBu from tetraisobutyltitanium as a radical, in the gas", "ligands": {"iBu": "isobutyl"}, "about": "Each species is calculated as one uncharged molecule in vacuum, in its lowest form found, whatever its form in a real solid, liquid or vapour. Molecules are chosen to fill series, and some have never been made.", "series": ["Loss of iBu from M(iBu)4 as a radical, in the gas", "Loss of X from TiX4 as a radical, in the gas", "Loss of iBu from Ti(iBu)Z3 as a radical, in the gas"], "method": {"program": "The DFT code, in Gaussian basis sets, with all electrons and scalar relativity (X2C).", "structures": "Shapes, conformers and spins were searched with the learned potential OrbMol-v2. The lowest few of each spin were then relaxed in PBE0-D3(BJ), which also gave the harmonic vibrations. That used x2c-TZVPPall on C and H, and the energies' basis on other atoms.", "energies": "Single points on those structures, each with a search for lower electronic states, in x2c-TZVPPall (quadruple zeta from K on) with added diffuse functions, and with no counterpoise correction. Open shells are unrestricted, and so is a singlet where that lowers it. Each species has the spin that is lowest in ωB97M-V, which is the main method. ωB97M(2) is a double hybrid. Its second-order term can fail badly for a partly filled d shell, above all in the first row.", "thermal_terms": "An ideal gas at 1 bar, of rigid rotors with PBE0-D3(BJ)'s unscaled harmonic vibrations. The entropy of modes under about 100 cm⁻¹ is damped by Grimme's formula. Only one conformer counts, so entropies and free energies of floppy molecules are rough. All the methods share these terms, and the spin–orbit shift.", "charges_and_bond_orders": "Intrinsic charges and spin populations come from the DFT code's own form of intrinsic atomic orbitals, and bond orders are Wiberg–Mayer indices in similar orbitals.", "spin_orbit_coupling": "Only degenerate radicals' first-order lowering is counted, from their PBE0 orbitals, or for a free atom from the DFT code's built-in PBE atom."}, "check_against_measurements": "On 30 measured transition metals' bond enthalpies (nearly all to F, Cl or methyl, and none of them to Zr or Hf), ωB97M-V is off by a mean of 18 kJ/mol (4.8%), and passes the marks that were set beforehand. Its changes between like molecules are 23% off, and 47 of the 49 clear ones have the right sign. The other methods' mean errors are PBE0-D3(BJ) 3.7%, r²SCAN-D4 6.2%, ωB97M(2) 5.3%, CCSD(T) 3.8% on 25. CCSD(T)'s leaves out 1 case with a free Cu atom or opposed spins, withheld by a rule made after this check showed that such values can be far off.", "check_of_the_search": "Of 139 random reactions that were searched again, with 2.5 times the effort and other random starts, 0 of 263 species and 2 of 32 saddles came out over 4 kJ/mol lower. The largest fall in a barrier was 41 kJ/mol (13%). The reaction enthalpies moved by a mean of 0.1 kJ/mol (0.04%). That leaves out 1 whose repeat hadn't ended.", "products_less_reactants": {"enthalpy_at_298_K_kJ_per_mol": {"ωB97M-V": 248.5, "PBE0-D3(BJ)": 243.6, "r²SCAN-D4": 248.3, "ωB97M(2)": 257.5}, "agreement": "The 4 values agree on its sign. They span 14 kJ/mol, or 6% of ωB97M-V's.", "its_parts_kJ_per_mol": {"ωB97M-V electronic energy": 260.1, "spin–orbit shift": 0.0, "PBE0-D3(BJ) zero-point energy": -12.8, "heating to 298 K": 1.2}, "PBE0-D3(BJ)_entropy_at_298_K_J_per_mol_K": 211, "ωB97M-V_Gibbs_energy_at_1_bar_kJ_per_mol": {"298 K": 186, "500 K": 141, "700 K": 96}, "D3(BJ)_dispersion's_part_of_PBE0's_value_kJ_per_mol": 22.2}, "the_broken_bond_in_PBE0-D3(BJ)": {"ligand": "iBu", "distances_Å": {"Ti–C": 2.075}, "bond_order": 0.86, "relaxed_force_constant_N_per_m": 181, "ligand's_intrinsic_charge_e": -0.35, "ligand's_Bader_charge_e": -0.48, "electronic_energy_to_part_the_unrelaxed_fragments_kJ_per_mol": 300, "their_relaxation_afterwards_kJ_per_mol": {"the rest": -10, "the ligand": -34}}, "ceilings_on_the_rate": {"method": "A rough ceiling, as no path was searched: the equilibrium constant, times the rate at which the two products would rejoin if every collision of hard spheres 5 Å across did so, and at most kT/h. A barrier to rejoining, a change of spin or the need to line up makes the real rate lower, perhaps by powers of ten. It's the forward rate alone, in the high-pressure limit, so a small molecule at a reactor's pressure can be far slower, and a surface far faster. The rates aren't checked against measurements, and an error of 10 kJ/mol changes one 8-fold at 300 °C. The methods share their entropies, whose error can be tenfold too, and isn't in the spread.", "200 °C": {"log10_of_the_rate_per_s": {"ωB97M-V": -6.4, "PBE0-D3(BJ)": -5.9, "r²SCAN-D4": -6.4, "ωB97M(2)": -7.4}, "spread_across_methods_in_powers_of_ten": 1.5, "in_ωB97M-V": {"set_by": "the products' parting", "ΔH_kJ_per_mol": 247, "log10_of_the_prefactor_of_exp(−ΔH/RT)_per_s": 20.8}}, "300 °C": {"log10_of_the_rate_per_s": {"ωB97M-V": -1.6, "PBE0-D3(BJ)": -1.2, "r²SCAN-D4": -1.6, "ωB97M(2)": -2.4}, "spread_across_methods_in_powers_of_ten": 1.3, "in_ωB97M-V": {"set_by": "the products' parting", "ΔH_kJ_per_mol": 246, "log10_of_the_prefactor_of_exp(−ΔH/RT)_per_s": 20.8}}, "400 °C": {"log10_of_the_rate_per_s": {"ωB97M-V": 1.8, "PBE0-D3(BJ)": 2.1, "r²SCAN-D4": 1.8, "ωB97M(2)": 1.1}, "spread_across_methods_in_powers_of_ten": 1.1, "in_ωB97M-V": {"set_by": "the products' parting", "ΔH_kJ_per_mol": 245, "log10_of_the_prefactor_of_exp(−ΔH/RT)_per_s": 20.8}}}, "species": [{"species": "Ti(iBu)4", "name": "tetraisobutyltitanium", "formula": "C16H36Ti", "spin": "singlet", "starts_relaxed": {"by the learned potential": 52, "by DFT, until clearly higher": 2}, "in_PBE0-D3(BJ)": {"bonds_to_the_centre": [{"ligand": "iBu", "count": 4, "distances_Å": {"Ti–C": 2.074}, "bond_order": 0.86, "relaxed_force_constant_N_per_m": 180, "ligand's_intrinsic_charge_e": -0.34}], "angles_degrees": {"C–Ti–C": [108, 109, 110, 111]}, "centre's_charge_e": {"intrinsic": 1.38, "Bader": 1.92}, "dipole_moment_D": 0.16, "highest_filled_level_eV": -6.85, "orbital_gap_eV": 5.74, "zero_point_energy_kJ_per_mol": 1259.6, "entropy_at_298_K_J_per_mol_K": 716, "strongest_harmonic_infrared_bands_[cm⁻¹,km/mol]": [[556, 72], [1192, 73], [3032, 313], [3102, 208], [3114, 337]], "atoms_Å": "Ti 0.000 0.000 0.000; C 1.381 2.171 2.362; C 0.036 1.543 2.701; C -0.725 2.423 3.687; C -0.779 1.273 1.440; H 1.967 2.370 3.262; H 1.982 1.528 1.713; H 1.238 3.122 1.841; H 0.228 0.584 3.199; H -0.936 3.399 3.241; H -0.151 2.588 4.603; H -1.680 1.971 3.962; H -0.972 2.218 0.907; H -1.764 0.853 1.689; C -3.191 -2.768 -1.484; C -2.124 -2.226 -0.539; C -2.675 -2.120 0.876; C -1.574 -0.887 -1.019; H -2.799 -2.878 -2.497; H -3.561 -3.743 -1.154; H -4.042 -2.082 -1.529; H -1.300 -2.951 -0.525; H -3.482 -1.381 0.917; H -1.910 -1.810 1.593; H -3.081 -3.074 1.218; H -2.374 -0.129 -1.012; H -1.228 -0.954 -2.061; C 3.177 -2.998 0.939; C 2.334 -2.049 0.094; C 1.815 -2.765 -1.146; C 1.188 -1.443 0.899; H 3.583 -2.490 1.816; H 2.569 -3.835 1.292; H 4.014 -3.408 0.366; H 2.990 -1.236 -0.240; H 2.632 -3.190 -1.732; H 1.251 -2.095 -1.801; H 1.148 -3.585 -0.862; H 0.491 -2.235 1.216; H 1.560 -0.971 1.820; C 1.836 3.165 -2.583; C 0.794 2.513 -1.681; C -0.582 2.573 -2.329; C 1.172 1.078 -1.330; H 1.910 2.626 -3.531; H 1.579 4.204 -2.806; H 2.824 3.153 -2.117; H 0.754 3.094 -0.751; H -1.363 2.190 -1.666; H -0.851 3.597 -2.599; H -0.603 1.971 -3.242; H 1.225 0.467 -2.245; H 2.173 1.036 -0.874"}}, {"species": "Ti(iBu)3", "name": "triisobutyltitanium", "formula": "C12H27Ti", "spin": "doublet", "⟨S²⟩_in_ωB97M-V": 0.755, "starts_relaxed": {"by the learned potential": 48, "by DFT, until clearly higher": 2}, "in_PBE0-D3(BJ)": {"bonds_to_the_centre": [{"ligand": "iBu", "count": 1, "distances_Å": {"Ti–C": 2.126}, "bond_order": 0.77, "relaxed_force_constant_N_per_m": 155, "ligand's_intrinsic_charge_e": -0.44}, {"ligand": "iBu", "count": 2, "distances_Å": {"Ti–C": 2.087}, "bond_order": 0.77, "relaxed_force_constant_N_per_m": 185, "ligand's_intrinsic_charge_e": -0.37}], "angles_degrees": {"C–Ti–C": [116, 118, 123]}, "centre's_charge_e": {"intrinsic": 1.17, "Bader": 1.64}, "centre's_intrinsic_spin_population": 1.05, "dipole_moment_D": 1.02, "highest_filled_level_eV": -4.82, "orbital_gap_eV": 3.82, "zero_point_energy_kJ_per_mol": 940.6, "entropy_at_298_K_J_per_mol_K": 613, "strongest_harmonic_infrared_bands_[cm⁻¹,km/mol]": [[589, 79], [2392, 77], [3040, 118], [3108, 97], [3118, 114]], "atoms_Å": "Ti 0.000 0.000 0.000; C -1.784 3.888 1.575; C -1.679 2.385 1.340; C -2.916 1.875 0.612; C -0.404 2.001 0.595; H -0.915 4.263 2.119; H -1.830 4.418 0.619; H -2.681 4.147 2.145; H -1.652 1.904 2.328; H -2.966 2.298 -0.396; H -2.902 0.787 0.507; H -3.835 2.153 1.134; H -0.372 2.554 -0.362; H 0.480 2.342 1.158; C 0.996 -1.586 -3.009; C 0.314 -0.359 -2.423; C 0.210 0.777 -3.428; C -0.987 -0.666 -1.714; H 1.098 -2.374 -2.261; H 1.991 -1.353 -3.397; H 0.390 -1.978 -3.828; H 1.104 0.034 -1.677; H 1.188 1.069 -3.817; H -0.256 1.658 -2.982; H -0.414 0.460 -4.267; H -1.822 -0.054 -2.058; H -1.259 -1.721 -1.746; C 0.239 -0.487 3.578; C -0.275 -1.024 2.250; C -1.319 -2.114 2.438; C 0.828 -1.418 1.285; H -0.575 -0.112 4.204; H 0.752 -1.283 4.122; H 0.950 0.327 3.424; H -0.861 -0.141 1.836; H -2.166 -1.762 3.031; H -1.699 -2.464 1.476; H -0.871 -2.968 2.952; H 0.798 -2.469 0.995; H 1.824 -1.161 1.651"}}, {"species": "iBu", "name": "isobutyl radical", "formula": "C4H9", "smiles": "[CH2]C(C)C", "spin": "doublet", "⟨S²⟩_in_ωB97M-V": 0.753}], "run_times": ["search over shapes, conformers and spins, with the learned potential OrbMol-v2, 3 runs (13 to 53 atoms): 25 to 890 s each on 4 vCPUs (AMD EPYC).", "PBE0-D3(BJ) relaxations and vibrations, in the DFT code (53 atoms): 617 s on 32 vCPUs (Intel Xeon).", "single points in four functionals, with PBE0's charges and bond orders, in the DFT code (53 atoms): 576 s on 32 vCPUs (Intel Xeon).", "PBE0-D3(BJ) relaxations and vibrations, in the DFT code (40 atoms): 1,443 s on 16 vCPUs (AMD EPYC).", "single points in four functionals, with PBE0's charges and bond orders, in the DFT code (40 atoms): 775 s on 16 vCPUs (AMD EPYC).", "PBE0-D3(BJ) relaxations and vibrations, in the DFT code (13 atoms): 43 s on 4 vCPUs (AMD EPYC).", "single points in four functionals, with PBE0's charges and bond orders, in the DFT code (13 atoms): 35 s on 4 vCPUs (AMD EPYC).", "PBE0-D3(BJ) single points of the two unrelaxed fragments, in the DFT code (40 atoms): 44 s on 16 vCPUs (AMD EPYC)."]}